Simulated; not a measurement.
{"formula": "CsInThCl6", "space_group": "P-31c", "property": "relaxed structure and formation energy", "method": {"name": "r²SCAN+rVV10", "program": "our DFT code"}, "notes": ["A learned potential took the relaxation's first steps, and DFT finished it. No distortion of lower symmetry was looked for, except any that an order of spins or orbitals brings, so the crystal may be unstable against one.", "The values with spin–orbit coupling rest on a further run, with no atom moved. All the others leave it out. In our tests on ThN and ThTe, the coupling raised the formation energy by 0.01 eV per atom in our DFT code, but by 0.06 and 0.03 in VASP.", "The hull is built from a list of measured and predicted phases of these elements, in the same method. Most of those were relaxed by a learned potential and then loosely by DFT, which in a few left the potential's cell as it was.", "In our tests the cohesive energies of Th to Cm missed by up to 1 eV per atom.", "The formation energy is relative to bcc Cs, fcc In, fcc Th and Cl₂ molecules.", "Our list of phases has no other structure of this formula, so none was compared.", "Thorium has no stable isotope, so this crystal is radioactive.", "The gap of a halide in r²SCAN+rVV10 is typically 25 to 35% too narrow, by our tests."], "values": {"formation_energy_eV_per_atom": -2.149, "energy_above_hull_meV_per_atom": 88, "cohesive_energy_eV_per_atom": 4.11, "band_gap_eV": 3.91, "gap_is_direct": true, "least_direct_gap_eV": 3.91, "density_g_per_cm3": 3.34, "volume_Å3_per_atom": 38.3, "magnetic_order": "none", "formation_energy_with_spin_orbit_eV_per_atom": -2.147, "band_gap_with_spin_orbit_eV": 3.83, "least_direct_gap_with_spin_orbit_eV": 3.83, "dimensions_of_bonding": 3, "is_polar": false, "nearest_neighbours_Å": {"Th–Cl": 2.69, "In–Cl": 3.16, "Cs–Cl": 3.42}, "neighbours": {"Cs": "6 Cl at 3.42 Å [CsCl₆ octahedron, angles 81 to 99°]", "In": "6 Cl at 3.16 Å", "Th": "6 Cl at 2.69 Å [ThCl₆ octahedron, angles 84 to 93°]", "Cl": "1 Th at 2.69 Å, 1 In at 3.16 Å and 1 Cs at 3.42 Å"}, "lowest_mixture_of_other_formulas": [{"formula": "Cs2ThCl6", "space_group": "Cmcm", "share_of_atoms": 0.5, "formation_energy_eV_per_atom": -2.572, "structure_is_from": "our own calculations"}, {"formula": "In2ThCl6", "space_group": "C2/c", "share_of_atoms": 0.5, "formation_energy_eV_per_atom": -1.902, "structure_is_by_analogy": true}], "energy_above_that_mixture_meV_per_atom": 88}, "structure": {"cell": {"a": 7.939, "c": 12.628}, "sites": [["Cs", "2b", 0, 0, 0], ["In", "2c", "1/3", "2/3", 0.25], ["Th", "2d", "2/3", "1/3", 0.25], ["Cl", "12i", 0.0431, 0.3973, 0.6302]], "relaxed_in": "r²SCAN+rVV10", "before_relaxation": {"source": "a calculated one from the Alexandria database", "space_group": "P-31c", "cell": {"a": 7.953, "c": 14.061}, "sites": [["Cs", "2b", 0, 0, 0], ["In", "2c", "1/3", "2/3", 0.25], ["Th", "2d", "2/3", "1/3", 0.25], ["Cl", "12i", 0.0472, 0.3938, 0.6411]]}}, "notes_on_the_results": {"notes": ["Through its 6 Cl, In shares edges with 3 Th. Through its 6 Cl, Th shares edges with 3 In. That count leaves out Cs.", "No moments survive from a start with parallel spins.", "The band gap is direct, at a point near k = (0.37, 0.26, 0.04). The conduction bands are as low at M, to within 0.01 eV. Here k is in the reciprocal axes of the conventional cell."], "on_the_method": {"known_error": "On compounds with a large volume per atom in our tests, it missed measured formation enthalpies by 0.06 eV per atom and volumes by 1.7% on average. Its competing phases and elements may have used any of our builds. Put on one zero, their energies agreed within 0.13 meV per atom in nine of ten, but about one magnetic run in fifty ended in another state."}}, "run_times": {"relaxation_and_ground_state": ["The learned potential PET-MAD, first guess at the structure, which DFT may not use (18 atoms): 11 s on 4 vCPUs (AMD EPYC).", "Our DFT code, r²SCAN+rVV10 single point, 2 runs (18 atoms): 7 s (12 k-points) and 22 s (18 k-points, spin-polarised) on 4 vCPUs (AMD EPYC).", "Our DFT code, r²SCAN+rVV10 relaxation, 3 runs (18 atoms): from 8 s (18 k-points, 2 steps) to 14 s (18 k-points, 7 steps) on 16 vCPUs, summing to 32 s.", "Our DFT code, r²SCAN+rVV10 single point with band energies, 2 runs (18 atoms, 18 k-points): 12 s (bands at 24 k-points) and 14 s (bands at 34 k-points) on 16 vCPUs (AMD EPYC).", "Our DFT code, r²SCAN+rVV10+SOC single point with band energies (18 atoms, 12 k-points, bands at 14 k-points): 16 s on 16 vCPUs (AMD EPYC).", "Together these used 22 vCPU-minutes."]}}